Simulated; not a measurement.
{"formula": "K2NHS2O6", "space_group": "C2/c", "property": "orbital make-up of the electronic states", "method": {"name": "r²SCAN, with Löwdin's projections of the states", "program": "our DFT code", "known_error": "In our tests on 61 crystals, our DFT code and VASP agreed within 0.05 eV on a centre and 1 point on a share nine times in ten, but another choice of orbitals often changes a share by 10 to 60% of itself, and typically moves a centre by 0.1 eV, or by 0.3 for an early metal's d and 0.7 for a metal's p."}, "notes": ["Our DFT code projects the states on free atoms' orbitals, made orthogonal by Löwdin's method, and our own script averages over energy, so counts and shares are approximate.", "A shell's centre is the mean energy of the middle 80% of its filled states, over all its element's atoms, and its marks are the means around their 10% and 90% points. Its count includes its share of the bonds, so a formally empty shell has one too.", "Energies are from the valence-band top, and states are counted down to −12 eV, or −17 for K 3p. A shell may have gaps between its marks, so its centre is a mean and needn't be a level. Weight in a distant band can pull a mark far out, and the centre too.", "The shares of the highest filled and the lowest empty state are means over any states that are degenerate with them. Those within 0.3 eV can differ, since a flatter band nearby can outweigh that state.", "The remaining notes are on the crystal's structure and ground state.", "A real form can lie above another if it is made at high pressure or temperature. DFT can also misrank two forms, as r²SCAN puts rutile above anatase, and hcp Co above bcc.", "The gap in r²SCAN is typically 20 to 30% too narrow, by our tests."], "caution": "Some of these results are doubtful; see the notes after them.", "values": {"filled_shells": {"K 3p": {"electrons_per_atom": 6.0, "centre_eV": -11.17, "lower_mark_eV": -11.4, "upper_mark_eV": -11.0}, "N 2p": {"electrons_per_atom": 4.3, "centre_eV": -4.71, "lower_mark_eV": -10.4, "upper_mark_eV": -0.1}, "H 1s": {"electrons_per_atom": 0.5, "centre_eV": -8.0, "lower_mark_eV": -9.1, "upper_mark_eV": -3.9}, "S 3p": {"electrons_per_atom": 1.4, "centre_eV": -6.62, "lower_mark_eV": -10.6, "upper_mark_eV": -4.0}, "O 2p": {"electrons_per_atom": 4.9, "centre_eV": -2.85, "lower_mark_eV": -6.4, "upper_mark_eV": -0.6}}, "shares_within_0.3_eV_of_the_valence_band_top_percent": {"N 2p": 50, "O 2p": 49, "the rest": 1}, "shares_within_0.3_eV_of_the_conduction_band_bottom_percent": {"O 2p": 4, "H 1s": 4, "S 3p": 1, "the rest": 91}, "shares_of_the_highest_filled_state_percent": {"O 2p": 51, "N 2p": 48, "the rest": 1}, "shares_of_the_lowest_empty_state_percent": {"O 2p": 3, "H 1s": 3, "S 3p": 1, "the rest": 93}}, "structure": {"cell": {"a": 12.408, "b": 7.608, "c": 7.069, "beta": 89.83}, "sites": [["K", "8f", 0.1568, 0.1355, 0.3615], ["N", "4e", 0, 0.5797, 0.25], ["H", "4e", 0, 0.4467, 0.25], ["S", "8f", 0.0996, 0.3245, 0.8674], ["O", "8f", 0.0536, 0.2351, 0.032], ["O", "8f", 0.1481, 0.1983, 0.7369], ["O", "8f", 0.1694, 0.4714, 0.9136]], "relaxed_in": "r²SCAN", "starting_structure": "a measured one from the Crystallography Open Database"}, "ground_state": {"method": "r²SCAN", "program": "our DFT code", "energy_above_hull_meV_per_atom": 55, "magnetic_order": "none"}, "notes_on_the_results": {"notes": ["What a shell has below the lowest energy that is counted, as in the 2s bands of N, O and F, is left out, so its count can be short. That limit may run through a band here, so the marks and centres of N 2p and S 3p may depend on it.", "The highest energy at which K 3p holds most of the states is −11.00 eV, and the next band begins 0.10 eV above that.", "The rest of the states lies in shells that aren't named, such as most elements' outer s, or in no orbital, as between the atoms. At the conduction-band bottom it is so large that the named shells are a poor description. Most metals' empty p shells aren't projected on, so their neighbours' counts and shares take in part of that weight.", "The remaining notes are on the crystal's structure and ground state.", "Another structure of this formula, one from the Materials Project in space group Cc, lies 7 meV per atom below the crystal."]}, "run_times": {"this_property": ["Our DFT code, r²SCAN single point with density of states (24 atoms, 4×4×4 k-mesh, 648-point k-mesh for the density of states): 37 s on 16 vCPUs (AMD EPYC)."]}}